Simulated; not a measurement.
{"formula": "BaYCuSe3", "space_group": "Cmcm", "property": "point defect", "of": {"defect": "Y on Cu's site"}, "method": {"name": "HSE06 supercell at one k-point, with the atoms held where r²SCAN+rVV10 left them after a search in PBEsol, and corrected for its size", "program": "VASP 6.6.1, with our DFT code for the band gap and the permittivities, and pydefect 0.10.1 for the correction"}, "notes": ["Charges from +2 to 0 were calculated, in a supercell of 60 atoms whose images lie 10.6 Å apart. There, at one mean-value k-point, away from Γ, VASP relaxed ten defect structures with PBEsol, and then, with r²SCAN+rVV10, the best at each charge that the defect held. A relaxation stops, often at its first step in the second functional, once it is predicted to gain under 4 meV more in the first or 8 meV in the second, and that gain is counted. One that runs out of steps may have up to 50 meV left. The size correction (after Kumagai and Oba) uses a static permittivity of 12.4 to 15.9 by axis.", "Only the nearest neighbours are listed, so longer bonds may be left out.", "A shallow level's depth isn't the hybrid's own, since the model takes its mass and permittivity from the study in r²SCAN.", "The remaining notes are on the crystal's structure and ground state.", "r²SCAN+rVV10 puts Cu's and Ag's filled d levels too high, so such a compound's gap is typically 0.6 to 1.1 eV too narrow, and can close."], "caution": "Some of these results are doubtful; see the notes after them.", "values": {"host_band_gap_eV": 1.78, "stable_charges": [2, 1, 0], "further_charges_may_be_stable": true, "transition_levels": [{"charges": "+2/+1", "above_valence_band_eV": 1.63, "below_conduction_band_eV": 0.15, "kind": "shallow donor"}, {"charges": "+1/0", "above_valence_band_eV": 1.74, "below_conduction_band_eV": 0.04, "kind": "shallow donor"}]}, "structure": {"cell": {"a": 4.148, "b": 13.908, "c": 10.591}, "sites": [["Ba", "4c", 0, 0.2538, 0.25], ["Y", "4a", 0, 0, 0], ["Cu", "4c", 0, 0.533, 0.25], ["Se", "4c", 0, 0.9321, 0.25], ["Se", "8f", 0, 0.3648, 0.5616]], "relaxed_in": "r²SCAN+rVV10", "starting_structure": "a calculated one from the Materials Project"}, "ground_state": {"method": "r²SCAN+rVV10", "program": "our DFT code", "energy_above_hull_meV_per_atom": 0, "magnetic_order": "none"}, "notes_on_the_results": {"notes": ["VASP then ran HSE06 on two of the defect's structures and on the perfect cell, with the atoms held. Those are the states that were stable in r²SCAN or might become so, and the hybrid hasn't tested any other charge. The valence-band top is the perfect cell's highest level, moved by r²SCAN's step from its k-point to the true top, and the gap of 1.8 eV is HSE06's by our DFT code.", "As the Fermi level rises through the gap, the defect's charge goes from +2 to +1, then 0. (+2/+1) is shallow: no deeper state of its electron was found, and a hydrogen-like model with a calculated band mass of 0.57 free-electron masses binds it by roughly 0.15 eV. (+1/0) is shallow: no deeper state of its electron was found, and a hydrogen-like model with a calculated band mass of 0.57 free-electron masses binds it by roughly 0.038 eV. No negative state was found to be stable in the gap.", "Counting from the valence-band top, the study from r²SCAN+rVV10's energies, in the same gap, has (+2/+1) shallow, about 0.15 eV from the conduction-band bottom by a hydrogen-like model; (+1/0) shallow, about 0.038 eV from the conduction-band bottom by a hydrogen-like model.", "At a charge of +2, it has 4 Se at 2.64 Å, where Cu had 4 Se at 2.45 to 2.50 Å.", "In HSE06 some of the charge is in a band at a charge of +1, so that state is left out.", "No run was made at a negative charge, since the search stops where PBEsol shows no level of the defect's own for more electrons, so such a state isn't ruled out.", "These further numbers aren't settled. A state at a charge of +1 isn't counted, since some of the charge is in a band. If it is counted, then by HSE06's own states, at +2 and +1, (+2/+1) lies 0.13 eV below the conduction-band bottom. The energy of so spread an electron depends on the cell. At its one k-point, the perfect crystal's lowest empty level lies 0.36 eV above the conduction-band bottom, and the electron gains up to 0.09 eV by exchange with itself."], "on_the_method": {"known_error": "This sort of defect wasn't checked systematically, but donors' levels deeper than 0.1 eV were 0.3 eV from measured ones on average, and anion vacancies' 0.5 eV."}}, "run_times": {"this_property": ["Our DFT code, r²SCAN single point, 2 runs (12 atoms): 16 s (144 k-points) and 19 s (48 k-points) on 4 vCPUs (AMD EPYC).", "Our DFT code, r²SCAN single point with band energies, 2 runs (12 atoms, 48 k-points): 17 s (bands at 8 k-points) and 29 s (bands at 52 k-points) on 4 vCPUs (AMD EPYC).", "Our DFT code, HSE06 single point with band energies (12 atoms, 81 k-points, bands at 2 k-points): 4.0 min on 16 vCPUs (AMD EPYC).", "Our DFT code, r²SCAN single point with band energies (12 atoms, 96 k-points, bands at 4 k-points): 18 s on 4 vCPUs (AMD EPYC).", "Our DFT code, r²SCAN DFPT Γ-point phonons, permittivity and Born charges with their ground state (12 atoms, 96 k-points, further k-points of its own for the field's response): 79 s on 16 vCPUs (AMD EPYC).", "pydefect, finite-size charge corrections, 8 runs: 2 to 3 s each on 4 vCPUs (AMD EPYC), summing to 22 s.", "Its runs, timed or not, include those on the perfect crystal, and the semilocal search for the defect's structures."]}}